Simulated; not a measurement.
{"formula": "Ga3AlN4", "space_group": "Cm", "property": "point defect", "of": {"defect": "interstitial H"}, "method": {"name": "HSE06 supercell at one k-point, with the atoms held where r²SCAN left them after a search in PBEsol, and corrected for its size", "program": "VASP 6.6.1, with our DFT code for the band gap and the permittivities, and pydefect 0.10.1 for the correction", "known_error": "Hydrogen's levels were 0.09 eV from measured ones on average in eight semiconductors, though in wide gaps it came out deep where a shallow state is also seen."}, "notes": ["Charges from +1 to −1 were calculated, in a supercell of 72 atoms whose images lie 9.5 Å apart. There, at one mean-value k-point, away from Γ, VASP relaxed eleven defect structures with PBEsol, and then, with r²SCAN, the best at each charge that the defect held. A relaxation stops, often at its first step in the second functional, once it is predicted to gain under 4 meV more in the first or 8 meV in the second, and that gain is counted. One that runs out of steps may have up to 50 meV left. The size correction (after Kumagai and Oba) uses a static permittivity of 9.0 to 10.1 by axis.", "Only its likeliest places were calculated, so a lower one may have been missed. Only the nearest neighbours are listed, so longer bonds may be left out.", "The remaining notes are on the crystal's structure and ground state.", "The gap in r²SCAN is typically 20 to 30% too narrow, by our tests."], "caution": "Some of these results are doubtful; see the notes after them.", "values": {"host_band_gap_eV": 3.73, "stable_charges": [1, -1], "transition_levels": [{"charges": "+1/-1", "above_valence_band_eV": 2.84, "below_conduction_band_eV": 0.89}]}, "structure": {"cell": {"a": 11.647, "b": 3.164, "c": 5.477, "beta": 118.05}, "sites": [["Ga", "2a", 0, 0, 0], ["Ga", "2a", 0.2487, 0, 0.5817], ["Ga", "2a", 0.498, 0, 0.4964], ["Al", "2a", 0.7482, 0, 0.0808], ["N", "2a", 0.1908, 0, 0.1837], ["N", "2a", 0.4379, 0, 0.7712], ["N", "2a", 0.6879, 0, 0.6937], ["N", "2a", 0.9332, 0, 0.2651]], "relaxed_in": "r²SCAN", "starting_structure": "an ordered model of a disordered alloy, made by putting other elements into a structure from the Materials Project or the Crystallography Open Database and relaxing it with the learned potential PET-OMat"}, "ground_state": {"method": "r²SCAN", "program": "our DFT code", "energy_above_hull_meV_per_atom": 4, "magnetic_order": "none"}, "notes_on_the_results": {"notes": ["VASP then ran HSE06 on three of the defect's structures and on the perfect cell, with the atoms held. Those are the states that were stable in r²SCAN or might become so, and the hybrid hasn't tested any other charge. The valence-band top is the perfect cell's highest level, moved by r²SCAN's step from its k-point to the true top, and the gap of 3.7 eV is HSE06's by our DFT code.", "As the Fermi level rises through the gap, the defect's charge goes from +1 to −1. (+1/−1) lies 2.84 eV above the valence-band top and 0.89 eV below the conduction-band bottom. It takes more than one electron at once (negative U), and there the charge 0 lies 0.76 eV higher.", "Counting from the valence-band top, the study from r²SCAN's energies, in the same gap, has (+1/−1) at 2.78 eV.", "At a charge of +1, it has 1 N at 1.04 Å. At a charge of −1, it has 1 Al at 1.74 Å and 2 Ga at 1.84 Å.", "HSE06 often makes so wide a gap too narrow, by a few tenths of an eV or, in the widest, by over 2 eV, so levels may lie further from one edge or both than is given, and one just inside the true gap may be missed.", "Another form of this crystal is 1 meV per atom lower, so this one may be unstable to a distortion that this supercell can't hold."]}, "run_times": {"this_property": ["Our DFT code, r²SCAN single point (8 atoms, 120 k-points): 7 s on 4 vCPUs (AMD EPYC).", "Our DFT code, HSE06 single point (8 atoms, 135 k-points): 28 s on 16 vCPUs (AMD EPYC).", "Our DFT code, r²SCAN single point with band energies (8 atoms, 243 k-points, bands at 4 k-points): 7 s on 4 vCPUs (AMD EPYC).", "Our DFT code, r²SCAN DFPT Γ-point phonons, permittivity and Born charges with their ground state (8 atoms, 200 k-points, further k-points of its own for the field's response): 19 s on 16 vCPUs (AMD EPYC).", "pydefect, finite-size charge corrections, 13 runs: 2 to 4 s each on 4 vCPUs, summing to 34 s.", "Its runs, timed or not, include those on the perfect crystal, and the semilocal search for the defect's structures."]}}